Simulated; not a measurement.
{"formula": "Ba2PdAu3Ge4", "space_group": "P-4m2", "property": "relaxed structure and formation energy", "method": {"name": "r²SCAN", "program": "our DFT code", "known_error": "On alloys and other crystals with few anions or none in our tests, it missed measured formation enthalpies by 0.05 eV per atom and volumes by 1.5% on average. Its competing phases and elements may have used any of our builds. Put on one zero, their energies agreed within 0.13 meV per atom in nine of ten, but about one magnetic run in fifty ended in another state."}, "notes": ["A learned potential took the relaxation's first steps, and DFT finished it. No distortion of lower symmetry was looked for, except any that an order of spins or orbitals brings, so the crystal may be unstable against one.", "The values with spin–orbit coupling rest on a further run, with no atom moved. All the others leave it out. In our tests on six compounds, our DFT code and VASP differed by 0.01 eV per atom on average in the coupling's effect on the formation energy.", "The hull is built from a list of measured and predicted phases of these elements, in the same method. Most of those were relaxed by a learned potential and then loosely by DFT, which in a few left the potential's cell as it was.", "In our tests the cohesive energies of 22 transition metals missed by 0.4 eV per atom on average, and a compound carries its elements' errors in proportion.", "The states at the Fermi level are averaged over about 0.1 eV.", "A label such as Au1 counts that element's sites, in the structure's order.", "The formation energy is relative to bcc Ba, fcc Pd (ferromagnetic in r²SCAN, unlike the real metal; the moments lower that metal by about 10 meV per Pd atom), fcc Au and diamond Ge.", "Our list of phases has no other structure of this formula, so none was compared."], "values": {"formation_energy_eV_per_atom": -0.561, "energy_above_hull_meV_per_atom": 22, "cohesive_energy_eV_per_atom": 3.96, "band_gap_eV": 0.0, "states_at_fermi_level_per_eV_per_atom": 0.49, "unenhanced_sommerfeld_coefficient_mJ_per_K2_per_mol_of_atoms": 1.16, "density_g_per_cm3": 9.37, "volume_Å3_per_atom": 22.37, "magnetic_order": "none", "formation_energy_with_spin_orbit_eV_per_atom": -0.575, "band_gap_with_spin_orbit_eV": 0.0, "states_at_fermi_level_with_spin_orbit_per_eV_per_atom": 0.5, "dimensions_of_bonding": 3, "is_polar": false, "nearest_neighbours_Å": {"Au–Ge": 2.61, "Pd–Ge": 2.61, "Ba–Pd": 3.49}, "neighbours": {"Ba": "2 Pd at 3.49 Å, 6 Au (2 at 3.49 and 4 at 3.52 Å) and 8 Ge (4 at 3.50 and 4 at 3.55 Å) [1 more Ge at 3.85 Å]", "Pd": "4 Ge at 2.61 Å, 4 Au at 3.26 Å and 4 Ba at 3.49 Å", "Au1": "4 Ge at 2.61 Å, 4 Pd at 3.26 Å and 4 Ba at 3.49 Å", "Au2": "5 Ge (4 at 2.66 and 1 at 2.70 Å) and 4 Ba at 3.52 Å", "Ge1 and Ge2": "4 Au at 2.66 Å, 4 Ge at 3.26 Å and 4 Ba at 3.50 Å", "Ge3": "2 Pd at 2.61 Å, 3 Au (2 at 2.61 and 1 at 2.70 Å) and 4 Ba at 3.55 Å [1 more Ba at 3.85 Å]"}, "lowest_mixture_of_other_formulas": [{"formula": "BaAu3Ge", "space_group": "P4/nmm", "share_of_atoms": 0.5, "formation_energy_eV_per_atom": -0.582, "structure_is_by_analogy": true}, {"formula": "BaPdGe3", "space_group": "I4mm", "share_of_atoms": 0.5, "formation_energy_eV_per_atom": -0.585, "structure_is_from": "the Materials Project"}], "energy_above_that_mixture_meV_per_atom": 22}, "structure": {"cell": {"a": 4.616, "c": 10.498}, "sites": [["Ba", "2g", 0, 0.5, 0.2497], ["Pd", "1a", 0, 0, 0], ["Au", "1b", 0.5, 0.5, 0], ["Au", "2g", 0, 0.5, 0.6258], ["Ge", "1c", 0.5, 0.5, 0.5], ["Ge", "1d", 0, 0, 0.5], ["Ge", "2g", 0, 0.5, 0.8833]], "relaxed_in": "r²SCAN", "before_relaxation": {"source": "a calculated one from the Alexandria database", "space_group": "P-4m2", "cell": {"a": 4.669, "c": 10.578}, "sites": [["Ba", "2g", 0, 0.5, 0.2492], ["Pd", "1a", 0, 0, 0], ["Au", "1b", 0.5, 0.5, 0], ["Au", "2g", 0, 0.5, 0.6284], ["Ge", "1c", 0.5, 0.5, 0.5], ["Ge", "1d", 0, 0, 0.5], ["Ge", "2g", 0, 0.5, 0.8834]]}}, "notes_on_the_results": {"notes": ["No lower state came from starting with parallel spins."]}, "run_times": {"relaxation_and_ground_state": ["The learned potential PET-MAD, first guess at the structure, which DFT may not use (10 atoms): 13 s on 4 vCPUs (AMD EPYC).", "Our DFT code, r²SCAN single point, 5 runs (10 atoms): from 11 s (144 k-points, light settings) to 24 s (384 k-points) on 4 vCPUs (AMD EPYC), summing to 91 s.", "Our DFT code, r²SCAN relaxation (10 atoms, 192 k-points, 5 steps): 13 s on 16 vCPUs (AMD EPYC).", "Our DFT code, r²SCAN single point with band energies (10 atoms, 196 k-points, bands at 121 k-points): 19 s on 16 vCPUs (AMD EPYC).", "Our DFT code, r²SCAN single point with density of states (10 atoms, 147 k-points, 1,176-point k-mesh for the density of states): 19 s on 16 vCPUs (AMD EPYC).", "Our DFT code, r²SCAN+SOC single point with density of states (10 atoms, 147 k-points, 1,176-point k-mesh for the density of states): 48 s on 16 vCPUs (AMD EPYC).", "Together these used 33 vCPU-minutes."]}}